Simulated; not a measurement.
{"formula": "Cs3La2CeSe6", "space_group": "C2/m", "property": "electric field gradients and quadrupole couplings", "method": {"name": "r²SCAN+rVV10", "program": "dft", "known_error": "In our tests on 74 crystals, none a known magnet or with a U, 83 quadrupole couplings lay typically 10% from the measured ones, but small ones can be far off, and in four salts with nearly degenerate d orbitals Fe's Mössbauer splittings were mostly 1.6 to 3 times too large."}, "notes": ["The gradients are for atoms at rest. Vzz is the tensor's principal value of largest size. A coupling is the size of eQVzz/h, for the isotope's tabulated quadrupole moment Q (Stone, IAEA, INDC(NDS)-0833, 2021). A site's number counts its element's sites in the structure's order.", "Spin–orbit coupling is left out, which can move the gradients at and beside Ce. In our tests it moved some heavy elements' by next to nothing, and Bi's in Bi₂Se₃ by over half.", "The gradients are those of the magnetic state, whose order, uneven filling of the orbitals or slight distortion can give a site a gradient or an asymmetry that the structure's symmetry forbids. Where it makes a site's atoms differ, the largest is given. An NQR line leaves out the hyperfine field of that order, which would split it.", "The remaining notes are on the crystal's structure and ground state.", "r²SCAN leaves the 4f electron of trivalent Ce at the Fermi level, which can make an insulator a metal. A partly filled 4f shell has several states in r²SCAN, and a calculation can end in one that is up to 0.1 eV per atom above the lowest.", "r²SCAN+rVV10 can choose the wrong magnetic order, or give one to a crystal that really has none."], "caution": "The crystal's structure or ground state is in some doubt; see the notes after the results.", "structure": {"cell": {"a": 7.688, "b": 13.317, "c": 8.702, "beta": 107.13}, "sites": [["Cs", "2a", 0, 0, 0], ["Cs", "4g", 0, 0.3328, 0], ["La", "4h", 0, 0.1666, 0.5], ["Ce", "2d", 0, 0.5, 0.5], ["Se", "4i", 0.2336, 0, 0.6928], ["Se", "8j", 0.2295, 0.3346, 0.6926]], "relaxed_in": "r²SCAN+rVV10", "starting_structure": "a calculated one from the Alexandria database"}, "values": {"sites": {"Cs1": {"Vzz_1e21_V_per_m2": -11.7, "asymmetry": 0.01, "isotope": "133Cs", "quadrupole_coupling_size_MHz": 0.97, "highest_NQR_line_MHz": 0.208}, "Cs2": {"Vzz_1e21_V_per_m2": -11.7, "asymmetry": 0.01, "isotope": "133Cs", "quadrupole_coupling_size_MHz": 0.969, "highest_NQR_line_MHz": 0.208}, "La": {"Vzz_1e21_V_per_m2": 4.79, "asymmetry": 0.01, "Vzz_axis": "at 58° to its shortest bond (to Se)", "isotope": "139La", "quadrupole_coupling_size_MHz": 23.9, "highest_NQR_line_MHz": 5.11}, "Ce": {"Vzz_1e21_V_per_m2": null}, "Se1": {"Vzz_1e21_V_per_m2": 0.5, "asymmetry": 0.32}, "Se2": {"Vzz_1e21_V_per_m2": 0.49, "asymmetry": 0.29}}}, "ground_state": {"method": "r²SCAN+rVV10", "program": "dft", "energy_above_hull_meV_per_atom": 0, "magnetic_order": "ferromagnetic", "kind_of_order_is_decided_in_this_method": false}, "notes_on_the_results": {"notes": ["In 10²¹ V/m², Vzz comes out as +3.47 (asymmetry 0.02) at Ce. That isn't given as a value, since the f shell may be partly filled, and this calculation can't be relied on for which of its orbitals are filled.", "The remaining notes are on the crystal's structure and ground state.", "The magnetic order is undecided, since the lowest states are too close to rank with confidence. The spins lie 7.7 Å or more apart and hardly couple, so they would be paramagnetic at all but the lowest temperatures.", "Beside the open 4f shell of trivalent Ce, the gap in r²SCAN+rVV10 usually opens at the 4f levels, and one of this size was typically a third of HSE06's in our tests."]}, "run_times": {"this_property": ["r²SCAN+rVV10 single point with electric field gradients (12 atoms, 100 k-points, spin-polarised): 2.4 min on 16 vCPUs (Intel Xeon)."]}}